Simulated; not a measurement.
{"material": "amorphous Si₇₈B₂₂ oxynitride with 21% N", "nominal_atomic_percent": {"B": 8.12, "N": 13.25, "O": 49.85, "Si": 28.78}, "how_its_cells_were_made": "The learned potential PET-MAD-S 1.6 cooled 6 melts of about 101 atoms (starting temperature 4200 to 4500 K) at 120 K/ps, with its pressure corrected to DFT's, to 45% of their starting temperature, and then to 300 K in a few ps. VASP, in r²SCAN+rVV10 without spin, then relaxed each glass's atoms and volume at 0 K. Springs kept the hot anions from pairing. So fast a quench leaves more disorder than a real glass has, and the composition may really crystallise or unmix.", "caution": "Some of these results are doubtful; see the notes after them.", "cells": 6, "density": {"method": "The volume that VASP's r²SCAN+rVV10 gave after the learned potential's quench.", "known_error": "It was 4% from the measured density (root mean square) in 45 oxide glasses and dense films.", "caution": "Some of these results are doubtful; see the notes after them.", "g_per_cm3": 2.32, "notes_on_the_results": {"caution": ["In cell 2, 9.4% of the volume lies over 2.2 Å from any atom, where another cell of this glass has 1%. Such holes can put the density, the conductivity and the dielectric constants far under a dense film's."]}}, "thermal_conductivity": {"method": "Calculated by the harmonic theory of Allen and Feldman, in r²SCAN+rVV10 without spin, by our plane-wave PAW DFT code. That relaxed each cell's atoms again at its volume, to 0.003 eV/Å, and found its force constants by perturbation theory, at 500 eV and Γ. They were interpolated to 4×4×4 wavevectors, with the long-ranged forces of the Born charges. A mode's diffusivity sums its couplings to the others by the heat flux, and we gave that sum's delta function a Gaussian's standard deviation of 1.6 to 1.8 meV, which is four spacings of the lower half of the modes. The modes have Bose–Einstein statistics, and the structure is frozen at every temperature. Anharmonicity, the long free paths of sound waves, any electrons' heat and a film's interfaces are left out.", "known_error": "It usually reads low, and it failed its check on films. For about 55 bulk oxide glasses at room temperature, it gave a median 0.8 of the measured value, and 0.65 to 1.1 for eight in ten. About a quarter of those were measured as diffusivities, which we multiplied by our own heat capacities. For 19 oxide and nitride films the median was 0.8 too, but that range was 0.5 to 1.6, and it predicted the changes between one laboratory's films no better than assuming none. In–Zn and In–Ga–Zn oxides read 0.45 to 0.75, and no oxide of Hf or Zr could be checked. Other temperatures are nearly unchecked, and the cold values can be much lower still, as Si₃N₄'s was at 100 K.", "numerical_tests": "In tests on three to fourteen oxide cells each, other k-points, a higher cutoff or HSE06 moved the value at 300 K by under 2%. Twice the atoms moved Al₂O₃'s by 2%, and SiO₂'s by −1 ± 8%. VASP's force constants, with our own sum, agreed within 3% in two cells.", "at_300_k_w_per_m_k": 0.89, "its_standard_error_over_the_cells": 0.03, "by_cell_at_300_k_w_per_m_k": {"1": 0.856, "2": 0.832, "3": 0.885, "4": 1.01, "5": 0.875, "6": 0.875}, "thermal_diffusivity_at_300_k_mm2_per_s": 0.512, "by_temperature_w_per_m_k": {"100 K": 0.404, "150 K": 0.584, "200 K": 0.716, "250 K": 0.814, "300 K": 0.89, "400 K": 0.995, "500 K": 1.06, "600 K": 1.11}}, "minimum_thermal_conductivity": {"method": "Cahill and Pohl's formula, for comparison, with the speeds of sound from Voigt's averages of VASP's r²SCAN+rVV10 elastic constants. For those a learned potential proposed how the ions follow a strain.", "known_error": "For about 75 oxides and nitrides, the value at 300 K was a median 1.0 times the measured one, and 0.7 to 1.6 for eight in ten. Such cells' Young's moduli average about a fifth under the measured ones, so the speeds are probably a tenth low.", "longitudinal_and_transverse_speeds_km_per_s": [6.53, 3.83], "at_300_k_w_per_m_k": 1.2, "at_high_temperature_w_per_m_k": 1.4}, "thermodynamics": {"method": "Our harmonic sums over the same r²SCAN+rVV10 modes of our DFT code, at constant volume.", "known_error": "They weren't checked against measurements. They leave out anharmonicity, expansion, the glass transition and the configurational entropy.", "heat_capacity_j_per_g_k": {"100 K": 0.248, "150 K": 0.401, "200 K": 0.535, "250 K": 0.651, "300 K": 0.75, "400 K": 0.903, "500 K": 1.01, "600 K": 1.08}, "vibrational_entropy_at_300_k_j_per_k_and_mole_of_atoms": 12.7, "zero_point_energy_mev_per_atom": 111.0}, "vibrations": {"method": "Our sums over the same harmonic r²SCAN+rVV10 modes and Allen–Feldman diffusivities of our DFT code, with the cells pooled. A participation ratio is 1 where all atoms share a mode's energy equally.", "known_error": "They weren't checked against measurements. In four cells of various glasses, VASP's wavenumbers agreed within about 5 cm⁻¹ (root mean square). So small a cell describes the lowest band poorly, and overstates a localised mode's participation ratio.", "columns": ["per cent of the modes", "their mean diffusivity in mm²/s", "per cent of the conductivity at 300 K", "their mean participation ratio at Γ", "per cent of the infrared intensity at Γ, by the Born charges of every cell"], "by_wavenumber_per_cm": {"0 to 100": [4.7, 0.937, 14.9, 0.42, 0.0], "100 to 200": [10.5, 0.72, 25.1, 0.46, 0.3], "200 to 300": [11.1, 0.598, 20.3, 0.46, 0.7], "300 to 400": [12.1, 0.493, 16.4, 0.47, 3.3], "400 to 500": [11.1, 0.367, 9.8, 0.43, 7.2], "500 to 600": [6.4, 0.302, 3.9, 0.38, 3.0], "600 to 700": [6.3, 0.332, 3.4, 0.3, 3.3], "700 to 800": [7.3, 0.306, 2.9, 0.3, 5.0], "800 to 900": [6.2, 0.169, 1.1, 0.22, 9.7], "900 to 1000": [5.2, 0.12, 0.5, 0.14, 14.1], "1000 to 1100": [7.0, 0.19, 0.8, 0.18, 22.7], "1100 to 1200": [5.8, 0.246, 0.6, 0.18, 11.8], "1200 to 1300": [2.9, 0.191, 0.2, 0.1, 6.6], "1300 to 1400": [1.5, 0.154, 0.1, 0.05, 4.9], "1400 to 1500": [1.2, 0.11, 0.0, 0.04, 3.7], "1500 to 1600": [0.2, 0.04, 0.0, 0.04, 0.5], "1700 to 1800": [0.1, 0.035, 0.0, 0.02, 0.2], "1800 to 1900": [0.1, 0.019, 0.0, 0.02, 0.5], "1900 to 2000": [0.2, 0.043, 0.0, 0.02, 1.7], "2000 to 2100": [0.1, 0.041, 0.0, 0.02, 0.7]}}, "dielectric_response": {"method": "Perturbation theory in r²SCAN+rVV10 by our DFT code, on a shifted 2×2×2 mesh, with the ions' part from the harmonic modes at Γ. One soft mode can dominate that part in a cell, so these are medians over every cell.", "known_error": "These weren't themselves checked against measurements. In 356 oxide cells both constants were a median 2% above those of a method in VASP, whose static constant erred by about 25% against measured oxides. That one was 1.6 to 1.8 times too high for five of nine films with much La or Zr, and only 0.4 to 0.6 of the four highest measured constants, those of Nb₂O₅, SrTa₂O₆, LaLuO₃ and a bismuth borate.", "electronic_dielectric_constant": 2.47, "static_dielectric_constant": 4.49, "mean_born_charges_e": {"B": 2.1, "N": -1.94, "O": -1.68, "Si": 3.2}}, "notes_on_the_results": {"caution": ["In these cells, as last relaxed in r²SCAN+rVV10 by our DFT code, boron has only two neighbours within 2 Å at 9 of 49 sites. The learned potential's fast quench often leaves such atoms, which a real glass needn't have. In r²SCAN+rVV10, cells with them typically have a harmonic mode at 1,800 to 2,100 cm⁻¹, which cells without them lack."]}, "run_times": ["r²SCAN+rVV10 relaxation, perturbation theory with a field and Allen–Feldman sums in our DFT code, 6 runs (95 to 103 atoms): 331 to 640 s each on 16 vCPUs (AMD EPYC)."]}